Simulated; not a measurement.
{"formula": "Hf3ZrO8", "space_group": "P-1", "property": "band gap's change with temperature", "method": {"name": "the non-adiabatic theory of Allen, Heine and Cardona, with r²SCAN's electrons and harmonic phonons from displaced atoms in a supercell", "program": "VASP 6.6.1, with our DFT code for the Born charges and the electronic permittivity; UPET 0.3.1 for the learned potentials; phonopy 4.13.0 to test the phonons; and our own scripts for the force constants, the longest polar waves and Fröhlich's estimate", "known_error": "In our tests on tetrahedral group IV, III–V and II–VI semiconductors, 12 slopes near 300 K were typically 12% off measurement, mostly too gentle, and 15 zero-point shifts 40% off (most against the values in Miglio et al., arXiv:2011.12765), mostly too large in size, but other crystals may err far more: in LiH the method missed nearly all of the gap's measured fall from 0 to 300 K."}, "notes": ["Each shift, and each change of the cell, is from the static crystal, whose atoms are at rest. A band edge's shift is positive upward in energy. The edges' wave vectors are the ground state's, and a real or warm crystal may order its valleys otherwise. Excitons, spin–orbit coupling and the phonons' anharmonicity are left out.", "The phonons were calculated in one supercell, of 96 atoms and with one wave vector for its electrons, and interpolated to a mesh of 16×14×8, with a correction for longer polar waves.", "A broadening of the levels by 20 meV leaves the polar phonons' part of the slope unsure by about 20%, and usually too steep.", "With Hf, spin–orbit coupling can change an edge and its shift.", "Fröhlich's binding, αħω, is what the field of the polar phonons alone would give a carrier at its band edge, and is only for comparison. Its mass is the square of the mean of √m over directions and over the edge's bands, a polar phonon's energy from the edge.", "A band edge's k is in the reciprocal vectors of the cell that is given.", "The remaining notes are on the crystal's structure and ground state.", "The gap in r²SCAN is typically 20 to 30% too narrow, by our tests."], "caution": "Some of these results are doubtful; see the notes after them.", "structure": {"cell": {"a": 5.124, "b": 5.304, "c": 10.385, "alpha": 89.94, "beta": 89.92, "gamma": 80.54}, "sites": [["Hf", "2i", 0.2232, 0.2082, 0.4791], ["Hf", "2i", 0.2236, 0.2084, 0.9794], ["Hf", "2i", 0.2244, 0.7089, 0.7712], ["Zr", "2i", 0.224, 0.7088, 0.2711], ["O", "2i", 0.0497, 0.9791, 0.1281], ["O", "2i", 0.0504, 0.4769, 0.1206], ["O", "2i", 0.0526, 0.9777, 0.6284], ["O", "2i", 0.0536, 0.4797, 0.6207], ["O", "2i", 0.4289, 0.3458, 0.8335], ["O", "2i", 0.4303, 0.342, 0.3333], ["O", "2i", 0.4306, 0.844, 0.4175], ["O", "2i", 0.4314, 0.8451, 0.9164]], "relaxed_in": "r²SCAN", "starting_structure": "an ordered model of a disordered alloy, made by putting other elements into a structure from the Materials Project or the Crystallography Open Database and relaxing it with the learned potential PET-OMat"}, "values": {"slope_at_300_K_meV_per_K": null, "zero_point_shift_meV": null, "shift_at_300_K_meV": null, "change_from_0_to_300_K_meV": null, "band_gap_at_300_K_in_r²SCAN_eV": null, "by_vibrations_at_a_fixed_lattice": {"slope_at_300_K_meV_per_K": -0.48, "zero_point_shift_meV": -482, "shift_at_300_K_meV": -554}, "valence_edge_at_a_fixed_lattice": {"at": "Γ", "slope_at_300_K_meV_per_K": 0.35, "zero_point_shift_meV": 263, "shift_at_300_K_meV": 319}, "conduction_edge_at_a_fixed_lattice": {"at": "the zone-boundary point k = (0.5, 0, 0)", "slope_at_300_K_meV_per_K": -0.14, "zero_point_shift_meV": -219, "shift_at_300_K_meV": -234}, "frohlich_coupling": {"hole": 3.5, "electron": 2.9}, "frohlich_binding_meV": {"hole": 282, "electron": 234}, "frohlich_mass_m_e": {"hole": 2.8, "electron": 1.9}, "mean_electronic_permittivity": 4.6, "mean_static_permittivity": 17.7, "mean_polar_phonon_meV": 81, "mean_phonon_meV": 46, "rms_displacement_along_one_axis_pm": {"O": {"0 K": 5.2, "300 K": 7.0}, "Zr": {"0 K": 3.0, "300 K": 5.2}, "Hf": {"0 K": 2.6, "300 K": 5.1}}}, "ground_state": {"method": "r²SCAN", "program": "our DFT code", "energy_above_hull_meV_per_atom": 0, "band_gap_eV": 4.43, "band_gap_with_spin_orbit_eV": 4.43, "magnetic_order": "none"}, "notes_on_the_results": {"notes": ["The crystal distorts, or has imaginary modes at rest or under a slight strain, in the learned potential PET-OMAD, which relaxes the structure in place of DFT.", "The thermal expansion is left out, since in the learned potential PET-MAD, which relaxes the structure in place of DFT, the crystal's phonons, averaged over its pulls and pushes, have an imaginary mode of 38i cm⁻¹.", "It may be unstable, or turn so under a slight strain, but a potential can also invent such a mode.", "Without the expansion there are no totals, and the values at a fixed lattice aren't those of a real crystal.", "Halving that mesh moves the shifts at 0 and 300 K by 1 and 4 meV, and the slope by 0.03 meV/K.", "In VASP's runs for the vibrations, the gap between the wave vectors of the ground state's edges is 4.39 eV before any shift."]}, "run_times": {"this_property": ["Our DFT code, r²SCAN single point (24 atoms, 40 k-points): 18 s on 4 vCPUs (AMD EPYC).", "Our DFT code, r²SCAN DFPT permittivity and Born charges with their ground state (24 atoms, 40 k-points, further k-points of its own for the field's response): 30 s on 16 vCPUs (AMD EPYC).", "The learned potential PET-OMAD, relaxation, and quasi-harmonic phonons in supercells (24-atom unit cell): 4.1 min on 16 vCPUs (AMD EPYC).", "The learned potential PET-MAD, relaxation, and quasi-harmonic phonons in supercells (24-atom unit cell): 4.7 min on 16 vCPUs (AMD EPYC)."]}}